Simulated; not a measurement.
{"formula": "KHg2RhF8", "space_group": "P2/m", "property": "electric field gradients and quadrupole couplings", "method": {"name": "r²SCAN", "program": "dft", "known_error": "These runs use's own PAW data, which differ from the ground state's."}, "notes": ["The gradients are for atoms at rest. Vzz is the tensor's principal value of largest size. A coupling is the size of eQVzz/h, for the isotope's tabulated quadrupole moment Q (Stone, IAEA, INDC(NDS)-0833, 2021). A site's number counts its element's sites in the structure's order.", "Spin–orbit coupling is left out, which can move the gradients at and beside Hg. In our tests it moved some heavy elements' by next to nothing, and Bi's in Bi₂Se₃ by over half.", "We haven't compared a gradient at Hg with measurement, so the known error doesn't cover it."], "caution": "Some of these results are doubtful; see the notes after them.", "structure": {"cell": {"a": 4.339, "b": 7.461, "c": 5.439, "beta": 102.7}, "sites": [["K", "1a", 0, 0, 0], ["Hg", "2l", 0.5, 0.2504, 0.5], ["Rh", "1b", 0, 0.5, 0], ["F", "2m", 0.4321, 0, 0.7212], ["F", "2n", 0.4256, 0.5, 0.2242], ["F", "4o", 0.0483, 0.305, 0.7628]], "relaxed_in": "r²SCAN", "starting_structure": "a calculated one from the Alexandria database"}, "values": {"sites": {"K": {"Vzz_1e21_V_per_m2": 1.91, "asymmetry": 0.73, "isotope": "39K", "quadrupole_coupling_size_MHz": 2.78, "highest_NQR_line_MHz": 1.51}, "Hg": {"Vzz_1e21_V_per_m2": -14.6, "asymmetry": 0.99, "isotope": "201Hg", "quadrupole_coupling_size_MHz": 137, "highest_NQR_line_MHz": 78.7}, "Rh": {"Vzz_1e21_V_per_m2": 6.92, "asymmetry": 0.99}, "F1": {"Vzz_1e21_V_per_m2": 8.22, "asymmetry": 0.7}, "F2": {"Vzz_1e21_V_per_m2": 11.6, "asymmetry": 0.66}, "F3": {"Vzz_1e21_V_per_m2": 13.5, "asymmetry": 0.5}}}, "ground_state": {"method": "r²SCAN", "program": "dft", "energy_above_hull_meV_per_atom": 42, "magnetic_order": "none"}, "notes_on_the_results": {"notes": ["Where the asymmetry is near 1, Vzz's sign and axis say little.", "The remaining notes are on the crystal's structure and ground state.", "In our tests on compounds of Rh, Ir, Pd, Pt or Au with oxygen or a halogen, so narrow a gap in r²SCAN was typically 45 to 65% narrower than HSE06's, which may itself be too wide."]}, "run_times": {"this_property": ["r²SCAN single point with electric field gradients (12 atoms, 224 k-points): 35 s on 4 vCPUs (Intel Xeon)."]}}